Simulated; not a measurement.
{"step": "Al(C2H5)F* → AlF* + C2H5*", "face": "CoAl(110)", "about": "Part of a network of reactions for the thermal atomic layer deposition of CoAl on itself. The slab was cut from the crystal at rev-vdW-DF2's lattice (a = 2.839 Å), and is 6.2 Å thick, with its lowest 50% of atoms held and Al and Co outermost. It's the face that NiAl and RhAl have lowest in rev-vdW-DF2, and its surface energy is 5% above that of CoAl's own lowest, (210), at the middle of the film's range of chemical potentials. In rev-vdW-DF2's tests of this slab with Cl, CO and an adatom, a finer k-mesh than the energies' moved an energy of adsorption by up to 0.02 eV (0.8%), a wider cell (where the site was the same) by 0.006 eV (0.3%), and more held layers by 0.04 eV (1.9%), where the percentages are of those energies' mean size. The clean slab has no moment in rev-vdW-DF2, but r²SCAN+rVV10 has a magnetic state that is 41 meV an atom lower, which isn't used.", "method": "Plane-wave PAW DFT in our DFT code. rev-vdW-DF2 made the structures and vibrations, from starts that learned potentials proposed, and r²SCAN+rVV10, optB88-vdW and RPBE are single points on those structures. optB88-vdW is close kin to rev-vdW-DF2, so their agreement shows little, and RPBE has no dispersion, so it binds large fragments too weakly. A star marks what is adsorbed. Each fragment is alone in its cell on a clean face, where a film that grows is crowded and rough. Energies are electronic, with no zero-point energy unless they say so. The slab is Al32Co32, with its lowest 32 atoms held, in a cell of 0.91 nm² by 25 Å, with a dipole correction. Its k-mesh is 2×2 shifted for structures and 3×3 shifted for energies, which are extrapolated from a Gaussian smearing of 0.2 eV. Each energy had a search for lower electronic states. rev-vdW-DF2's also tested for a magnet, and the other methods have spin only where it found one. Wavenumbers are with the slab held still, so by the reduced mass the stretch of a bond to one of its atoms is too low, by up to about half where that atom is much the lighter. Reactants and products are each at their lowest found, and apart, from runs that aren't among those timed here. Atoms count as bonded within 1.22 times the sum of their covalent radii plus 0.1 Å, and hollows of different stacking aren't told apart.", "search": "The learned potential PET-MAD began 18 scans and 40 guesses with the bonds half made, and refined the lowest, which it also tried at 24 other places. Another learned potential climbed from 32 copies of the lowest tops. DFT tried 3 of the lowest paths, and a lower one may exist. Moves between sites and conformers are taken to be faster than the step. One calculator jumped between all these structures, which is the likely cause of any warning on its trajectory's energy.", "known_errors": ["Against 15 barriers of small molecules on Ru, Rh, Ir and NiAl, derived from measurements (three are those of functionals that match molecular beams, one of them RPBE), the mean absolute error was 0.41 eV (46% of the mean size) in rev-vdW-DF2, 0.50 (55%) in r²SCAN+rVV10, 0.35 (39%) in optB88-vdW and 0.16 (18%) in RPBE. On average rev-vdW-DF2 put the 7 from the gas 0.56 eV (77%) too low, the 5 splittings on the surface 0.29 eV (31%) too low and the 3 recombinations 0.28 eV (22%) too high. In rev-vdW-DF2, 29 differences between them of over 0.2 eV (0.87 on average) were 58% off, and 86% had the right sign. So rev-vdW-DF2 missed our pass mark (0.2 eV and 25%, with differences under 50% off and 85% right in sign). RPBE met it. Trends between faces are barely tested. No measured case had a halogen, a precursor or a large ligand, or was on Mo or a silicide.", "In all 26 whole reactions that were checked against tabulated enthalpies (of metal halides, carbonyls and RuO₄), all four methods put the way from the gaseous precursor to the film too far uphill, by a mean 1.6 to 1.9 eV a molecule (47% to 57% of the mean size). Their spread doesn't show this error, and how it's shared among the steps is unknown.", "A random 162 steps were searched again on PET-MAD alone, about three times as hard and from another seed. In rev-vdW-DF2 its top was over 0.1 eV lower (about 14% of a typical barrier) in 24, and that much higher in 11. Only 10 of the lower ones were converged saddles that lead to the products, and those were at most 0.5 eV lower.", "As a test of the program alone, VASP made r²SCAN+rVV10 single points on the same structures for 1099 steps of smaller fragments without spin. Its barriers differed from our DFT code's by a mean 0.004 eV (0.6% of their mean size), and by at most 0.03."], "outcome": "The top is a saddle that was converged on DFT's forces, with a negative curvature along its mode. DFT relaxations from its two sides gave the structures before and after it. Those could stop at 0.05 eV/Å, so either may be a shelf and no true minimum.", "top_above_the_reactants_eV": {"rev-vdW-DF2": 0.25, "r²SCAN+rVV10": 0.1, "optB88-vdW": 0.35, "RPBE": 0.43, "range": "0.33 eV, 117% of their mean size (0.25 eV without RPBE)"}, "reaction_energy_eV": {"rev-vdW-DF2": -0.23, "r²SCAN+rVV10": -0.43, "optB88-vdW": -0.06, "RPBE": 0.01, "range": "0.44 eV, 241% of their mean size (0.37 eV without RPBE)", "signs": "too near zero to tell"}, "rates": {"about": "By transition-state theory, at kT/h over the highest in free energy of the top and the two sides, with no tunnelling, diffusion or count of equivalent paths. Where two fragments meet, a constant is per site, and is to be multiplied by both coverages. The adsorbate's atoms vibrate harmonically on a rigid slab, with imaginary modes and those under 50 cm⁻¹ raised to that, which understates the entropy of what is loosely bound.", "°C": [200, 300, 400], "forward": {"rev-vdW-DF2_zero_point_change_to_the_top_eV": -0.02, "rev-vdW-DF2_prefactor_over_the_top_at_300_°C_per_s": "9.0e+11", "log10_rate_constant_per_s": {"rev-vdW-DF2": [9.6, 10.0, 10.3], "r²SCAN+rVV10": [11.1, 11.2, 11.3], "optB88-vdW": [8.4, 9.1, 9.5], "RPBE": [7.6, 8.4, 8.9], "range": [3.5, 2.8, 2.4], "range_without_RPBE": [2.7, 2.1, 1.8]}}, "backward": {"rev-vdW-DF2_zero_point_change_to_the_top_eV": 0.03, "rev-vdW-DF2_prefactor_over_the_top_at_300_°C_per_s": "2.5e+12", "log10_rate_constant_per_s": {"rev-vdW-DF2": [7.0, 8.0, 8.6], "r²SCAN+rVV10": [6.4, 7.4, 8.2], "optB88-vdW": [7.7, 8.5, 9.1], "RPBE": [7.5, 8.4, 9.0], "range": [1.3, 1.1, 0.9], "range_without_RPBE": [1.3, 1.1, 0.9]}}}, "in_rev-vdW-DF2": {"apart": {"Al(C2H5)F*": "Al to 2 Al and 2 Co; F to 1 Al", "AlF*": "Al to 2 Al and 2 Co", "C2H5*": "C to 1 Al and 2 Co"}, "along_the_path": {"before": {"eV_against_the_top_on_the_structures_mesh": -0.02, "parting_Al1–C2_Å": 2.16, "bonded": "Al to 2 Al and 2 Co; C to 1 Co"}, "top": {"eV_against_the_top_on_the_structures_mesh": 0.0, "parting_Al1–C2_Å": 2.39, "bonded": "Al to 2 Al and 2 Co; C to 1 Co"}, "after": {"eV_against_the_top_on_the_structures_mesh": -0.31, "parting_Al1–C2_Å": 3.11, "bonded": "Al to 2 Al and 2 Co; C to 2 Co; H to 1 Co"}}, "at_the_top": {"bonds_to_the_slab_Å": {"Al1–Co(s)": [2.29, 2.38], "Al1–Al(s)": [2.76, 2.82], "C2–Co(s)": [2.15]}, "own_bonds_Å": {"Al1–C2": 2.39, "C2–H3": 1.11, "C2–H4": 1.11, "C2–C5": 1.54, "C5–H6": 1.1, "C5–H7": 1.1, "C5–H8": 1.1, "Al1–F9": 1.67}, "bader_charge_e": 0.5, "bader_charges_e": {"Al1": 1.79, "C2": -0.4, "H3": -0.01, "H4": 0.01, "C5": 0.01, "H6": -0.02, "H7": -0.02, "H8": 0.02, "F9": -0.88}, "work_function_eV": {"clean": 5.0, "with_it": 5.03}, "d_band_centre_of_the_bonded_atoms_when_clean_eV": -0.72, "largest_move_of_a_slab_atom_Å": 0.27, "wavenumbers_cm-1": "80i 61 83 143 154 171 194 205 228 266 362 560 809 886 941 956 1149 1190 1378 1385 1409 1432 2745 2879 2895 2944 2977", "structure_Å": "Al1 0.00 0.00 1.77; C2 1.24 2.02 2.09; H3 2.05 2.78 1.94; H4 1.78 1.27 2.71; C5 0.15 2.70 2.94; H6 -0.19 3.65 2.48; H7 -0.76 2.10 3.09; H8 0.54 2.94 3.94; F9 -0.02 -0.36 3.40; Al(s) -1.64 1.36 -0.08; Al(s) 1.75 -1.02 -0.10; Co(s) 0.90 1.39 0.06; Co(s) -0.75 -0.97 -0.16"}}, "run_times": ["a search for a fragment's poses with the learned potential PET-MAD (73 atoms): 458 s on 16 vCPUs (AMD EPYC).", "a search for a step's saddles with the learned potential PET-MAD (73 atoms): 1,058 s on 16 vCPUs (Intel Xeon).", "rev-vdW-DF2 search for a saddle and its ends in our DFT code, with the learned potential PET-MAD choosing the steps (73 atoms): 552 s on 16 vCPUs (Intel Xeon).", "rev-vdW-DF2 relaxation of a slab in our DFT code (64 atoms): 17 s on 16 vCPUs (AMD EPYC).", "rev-vdW-DF2 single point on a slab in our DFT code, with a search for lower electronic states, 3 runs (64 to 73 atoms): 11 to 749 s each on 16 vCPUs (AMD EPYC, Intel Xeon).", "r²SCAN+rVV10 single point on a slab in our DFT code, with a search for lower electronic states, 2 runs (64 to 73 atoms): 66 to 231 s each on 16 vCPUs (AMD EPYC, Intel Xeon).", "optB88-vdW single point on a slab in our DFT code, with a search for lower electronic states, 2 runs (64 to 73 atoms): 23 to 41 s each on 16 vCPUs (AMD EPYC).", "RPBE single point on a slab in our DFT code, with a search for lower electronic states, 2 runs (64 to 73 atoms): 18 to 87 s each on 16 vCPUs (AMD EPYC, Intel Xeon).", "searches for saddles and their ends with a learned potential, and not DFT (73 atoms): 8 s on one shared H100.", "rev-vdW-DF2 force constants of an adsorbate by finite differences in our DFT code, 2 runs (73 atoms): 219 to 3,848 s each on 16 vCPUs (AMD EPYC, Intel Xeon)."]}